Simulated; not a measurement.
{"formula": "TlZnAsO4", "space_group": "P2_1", "property": "relaxed structure and formation energy", "method": {"name": "r²SCAN", "program": "our DFT code", "known_error": "On oxides and halides in our tests, it missed measured formation enthalpies by 0.07 eV per atom and volumes by 1% on average. Its competing phases and elements may have used any of our builds. Put on one zero, their energies agreed within 0.13 meV per atom in nine of ten, but about one magnetic run in fifty ended in another state."}, "notes": ["A learned potential took the relaxation's first steps, and DFT finished it. No distortion of lower symmetry was looked for, except any that an order of spins or orbitals brings, so the crystal may be unstable against one.", "The values with spin–orbit coupling rest on a further run, with no atom moved. All the others leave it out. In our tests on six compounds, our DFT code and VASP differed by 0.01 eV per atom on average in the coupling's effect on the formation energy.", "The hull is built from a list of measured and predicted phases of these elements, in the same method. Most of those were relaxed by a learned potential and then loosely by DFT, which in a few left the potential's cell as it was.", "Without spin–orbit coupling, which lowers free atoms of Tl, Pb, Bi and Po, the cohesive energy is too high.", "A label such as Tl1 counts that element's sites, in the structure's order.", "Our list of phases has no other structure of this formula, so none was compared.", "The gap in r²SCAN is typically 20 to 30% too narrow, by our tests.", "With spin–orbit coupling a gap in r²SCAN is usually too narrow, so it needn't be nearer the real one than the gap without."], "values": {"formation_energy_eV_per_atom": -1.43, "energy_above_hull_meV_per_atom": 0, "cohesive_energy_eV_per_atom": 3.97, "band_gap_eV": 3.77, "gap_is_direct": false, "least_direct_gap_eV": 3.91, "density_g_per_cm3": 6.02, "volume_Å3_per_atom": 16.1, "magnetic_order": "none", "formation_energy_with_spin_orbit_eV_per_atom": -1.403, "band_gap_with_spin_orbit_eV": 3.64, "least_direct_gap_with_spin_orbit_eV": 3.78, "dimensions_of_bonding": 3, "is_polar": true, "nearest_neighbours_Å": {"As–O": 1.69, "Zn–O": 1.93, "Tl–O": 2.69}, "neighbours": {"Tl1": "5 O at 2.70 to 3.02 Å [1 more O at 3.58 Å]", "Tl2": "8 O at 2.69 to 3.17 Å [2 more O at 3.79 to 3.83 Å]", "Zn1 and Zn2": "4 O at 1.93 to 1.97 Å [ZnO₄ tetrahedron, angles 101 to 120°]", "As1 and As2": "4 O at 1.69 to 1.70 Å [AsO₄ tetrahedron]", "O1, O2 and O3": "1 As at 1.69 to 1.70 Å, 1 Zn at 1.93 to 1.96 Å (As–O–Zn 123 to 125°) and 1 Tl at 2.70 to 2.77 Å", "O4, O5, O7 and O8": "1 As at 1.69 to 1.70 Å, 1 Zn at 1.94 to 1.96 Å (As–O–Zn 116 to 134°) and 2 Tl at 2.78 to 3.15 Å", "O6": "1 As at 1.69 Å, 1 Zn at 1.97 Å (As–O–Zn 113°) and 2 Tl at 2.69 and 3.17 Å"}, "shortest_distances_of_other_pairs_Å": {"Tl–Zn": 3.69}, "lowest_mixture_of_other_formulas": [{"formula": "Zn3(AsO4)2", "space_group": "P2_1/c", "share_of_atoms": 0.619, "formation_energy_eV_per_atom": -1.529, "structure_is_from": "the Materials Project"}, {"formula": "Tl3AsO4", "space_group": "P6_3", "share_of_atoms": 0.381, "formation_energy_eV_per_atom": -1.187, "structure_is_from": "the Materials Project"}], "energy_above_that_mixture_meV_per_atom": -31}, "structure": {"cell": {"a": 8.949, "b": 5.645, "c": 8.924, "beta": 91.25}, "sites": [["Tl", "2a", 0.0023, 0, 0.3243], ["Tl", "2a", 0.4972, 0.9659, 0.1874], ["Zn", "2a", 0.172, 0.9521, 0.9268], ["Zn", "2a", 0.3218, 0.4826, 0.4012], ["As", "2a", 0.19, 0.4561, 0.0647], ["As", "2a", 0.313, 0.9817, 0.6009], ["O", "2a", 0.0209, 0.4902, 0.9776], ["O", "2a", 0.1713, 0.3922, 0.2483], ["O", "2a", 0.1799, 0.8779, 0.716], ["O", "2a", 0.2772, 0.2717, 0.5661], ["O", "2a", 0.2853, 0.2378, 0.9782], ["O", "2a", 0.2854, 0.7117, 0.0415], ["O", "2a", 0.3015, 0.8231, 0.44], ["O", "2a", 0.4821, 0.9533, 0.6875]], "relaxed_in": "r²SCAN", "before_relaxation": {"source": "a calculated one from the Materials Project", "space_group": "P2_1", "cell": {"a": 8.923, "b": 5.648, "c": 8.961, "beta": 91.15}, "sites": [["Tl", "2a", 0.0023, 0, 0.3235], ["Tl", "2a", 0.4961, 0.9701, 0.1868], ["Zn", "2a", 0.1722, 0.9507, 0.9259], ["Zn", "2a", 0.3206, 0.4884, 0.4007], ["As", "2a", 0.1915, 0.4538, 0.064], ["As", "2a", 0.3118, 0.9867, 0.6], ["O", "2a", 0.0211, 0.4847, 0.9764], ["O", "2a", 0.1712, 0.3939, 0.2481], ["O", "2a", 0.177, 0.8824, 0.7147], ["O", "2a", 0.2771, 0.2788, 0.567], ["O", "2a", 0.2884, 0.2332, 0.9796], ["O", "2a", 0.2879, 0.7096, 0.0385], ["O", "2a", 0.299, 0.8295, 0.4383], ["O", "2a", 0.4817, 0.9542, 0.6863]]}}, "notes_on_the_results": {"notes": ["Through its 5 O, Tl1 shares corners with 2 Tl (Tl–O–Tl 99 to 101°), 5 Zn and 5 As. Through its 8 O, Tl2 shares edges with 2 Tl, 2 Zn and 2 As, and corners with 4 Tl, 4 Zn and 4 As. Through its 4 O, Zn1 shares an edge with 1 Tl, and corners with 4 Tl and 4 As. Through its 4 O, Zn2 shares an edge with 1 Tl, and corners with 5 Tl and 4 As. Through its 4 O, As1 shares an edge with 1 Tl, and corners with 4 Tl and 4 Zn. Through its 4 O, As2 shares an edge with 1 Tl, and corners with 5 Tl and 4 Zn.", "The formation energy is relative to hcp Tl, hcp Zn, black As (not its usual form) and O₂ molecules.", "The relaxed crystal is itself among the listed phases, one from the Materials Project, and the Materials Project or the COD lists a sample in its space group.", "No moments survive from a start with parallel spins.", "The band gap is indirect, from a point near k = (0, 0.43, 0.5) to a point near k = (0.27, 0, 0.01). The least direct gap lies at a point near k = (0.01, 0.46, −0.49). Here k is in the reciprocal axes of the conventional cell."]}, "run_times": {"relaxation_and_ground_state": ["The learned potential PET-MAD, first guess at the structure, which DFT may not use (28 atoms): 13 s on 4 vCPUs (Intel Xeon).", "Our DFT code, r²SCAN single point, 2 runs (28 atoms): 21 s (18 k-points) and 22 s (24 k-points, spin-polarised) on 4 vCPUs.", "Our DFT code, r²SCAN relaxation (28 atoms, 24 k-points, 7 steps): 73 s on 4 vCPUs (Intel Xeon 6975P-C).", "Our DFT code, r²SCAN relaxation (28 atoms, 90 k-points, 2 steps): 4 s on one H100 GPU.", "Our DFT code, r²SCAN single point with band energies, 3 runs (28 atoms, 24 k-points): from 52 s (bands at 37 k-points) to 69 s (bands at 48 k-points) on 4 vCPUs (Intel Xeon), summing to 3.1 min.", "Our DFT code, r²SCAN+SOC single point with band energies (28 atoms, 18 k-points, bands at 14 k-points): 2.1 min on 4 vCPUs (Intel Xeon 6975P-C).", "Our DFT code, r²SCAN+SOC single point with band energies (28 atoms, 18 k-points, with a search for the band edges over many further k-points): 29 s on 16 vCPUs (AMD EPYC).", "Together these used 37 vCPU-minutes and 4 s of an H100."]}}